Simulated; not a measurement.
{"formula": "In3CrF6", "space_group": "P4/mnc", "property": "band gap", "method": {"name": "HSE06, without phonons or spin–orbit coupling", "program": "dft", "known_error": "In our tests on 44 magnetic insulators of 3d metals, HSE06 missed the measured gap, mostly an edge of absorption, by 0.7 eV on average, and was usually too wide."}, "notes": ["HSE06's band edges were sought on its k-mesh, at points where the ground state's bands lie at or near their edges, and where its own levels pointed to a narrower gap. So a place that symmetry doesn't fix is usually taken from those bands, and is only rough.", "Excitations within a partly filled d shell can absorb light far below this gap.", "HSE06 with spin–orbit coupling isn't set up here for magnets.", "Spin–orbit coupling, which is left out, may change this gap.", "Coordinates of k are in the reciprocal axes of the conventional cell.", "The remaining notes are on the crystal's structure and ground state.", "r²SCAN+U can choose the wrong magnetic order, or give one to a crystal that really has none."], "caution": "The crystal's structure or ground state is in some doubt; see the notes after the results.", "structure": {"cell": {"a": 6.192, "c": 9.081}, "sites": [["In", "2a", 0, 0, 0], ["In", "4d", 0, 0.5, 0.25], ["Cr", "2b", 0, 0, 0.5], ["F", "4e", 0, 0, 0.2884], ["F", "8h", 0.2196, 0.3673, 0]], "relaxed_in": "r²SCAN+U (U = 1 eV on Cr)", "starting_structure": "a calculated one from the Alexandria database"}, "values": {"band_gap_eV": 2.51, "gap_type": "indirect", "valence_top_at": "Γ", "conduction_bottom_at": "A", "least_direct_gap_eV": 3.25, "least_direct_gap_at": "near k = (0.17, 0.17, 0)", "band_gap_with_spin_orbit_eV": null, "sizes_of_the_largest_moments_within_atomic_spheres_μB": {"Cr": 2.44}}, "ground_state": {"method": "r²SCAN+U", "program": "dft", "energy_above_hull_meV_per_atom": 78, "band_gap_eV": 1.99, "magnetic_order": "antiferromagnetic", "kind_of_order_is_decided_in_this_method": false}, "notes_on_the_results": {"notes": ["The remaining notes are on the crystal's structure and ground state.", "Another structure of this formula, one from Alexandria in space group R-3, lies 57 meV per atom below the crystal.", "The magnetic order is undecided, since the lowest states are too close to rank with confidence."]}, "run_times": {"this_property": ["HSE06 single point with band energies (20 atoms, 32 k-points, bands at 2 k-points, spin-polarised): 51 s on 16 vCPUs (AMD EPYC)."]}}